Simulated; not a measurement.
{"formula": "La5PtIn2", "space_group": "Pbam", "property": "relaxed structure and formation energy", "method": {"name": "r²SCAN", "program": "dft", "known_error": "On alloys and other crystals with few anions or none in our tests, it missed measured formation enthalpies by 0.05 eV per atom and volumes by 1.5% on average. Its competing phases and elements may have used any of our builds. Put on one zero, their energies agreed within 0.13 meV per atom in nine of ten, but about one magnetic run in fifty ended in another state."}, "notes": ["The values with spin–orbit coupling rest on a further run, with no atom moved. All the others leave it out.", "The hull is built from a list of measured and predicted phases of these elements, in the same method. Most of those were relaxed by a learned potential and then loosely by DFT, which in a few left the potential's cell as it was.", "In our tests the cohesive energies of 22 transition metals missed by 0.4 eV per atom on average, and a compound carries its elements' errors in proportion.", "The states at the Fermi level are averaged over about 0.1 eV.", "A label such as La1 counts that element's sites, in the structure's order.", "The formation energy is relative to double hcp La, fcc Pt and tetragonal In.", "Our list of phases has no other structure of this formula, so none was compared."], "structure": {"cell": {"a": 8.066, "b": 12.935, "c": 4.994}, "sites": [["La", "2a", 0, 0, 0], ["La", "4g", 0.1333, 0.2953, 0], ["La", "4h", 0.1845, 0.5735, 0.5], ["Pt", "2c", 0, 0.5, 0], ["In", "4h", 0.0834, 0.8338, 0.5]], "relaxed_in": "r²SCAN", "before_relaxation": {"source": "a calculated one from the Alexandria database", "space_group": "Pbam", "cell": {"a": 7.927, "b": 12.948, "c": 5.028}, "sites": [["La", "2a", 0, 0, 0], ["La", "4g", 0.1323, 0.2925, 0], ["La", "4h", 0.1818, 0.5745, 0.5], ["Pt", "2c", 0, 0.5, 0], ["In", "4h", 0.0861, 0.8355, 0.5]]}}, "values": {"formation_energy_eV_per_atom": -0.683, "energy_above_hull_meV_per_atom": 23, "cohesive_energy_eV_per_atom": 4.45, "band_gap_eV": 0.0, "states_at_fermi_level_per_eV_per_atom": 1.03, "unenhanced_sommerfeld_coefficient_mJ_per_K2_per_mol_of_atoms": 2.44, "density_g_per_cm3": 7.13, "volume_Å3_per_atom": 32.56, "magnetic_order": "none", "formation_energy_with_spin_orbit_eV_per_atom": -0.682, "band_gap_with_spin_orbit_eV": 0.0, "states_at_fermi_level_with_spin_orbit_per_eV_per_atom": 1.0, "dimensions_of_bonding": 3, "is_polar": false, "nearest_neighbours_Å": {"La–Pt": 2.86, "La–In": 3.36}, "neighbours": {"La1": "4 In at 3.36 Å, 8 La (4 at 3.69 and 4 at 3.97 Å) and 2 Pt at 4.03 Å", "La2": "1 Pt at 2.86 Å, 4 In (2 at 3.42 and 2 at 3.47 Å) and 6 La (2 at 3.96, 2 at 3.97 and 2 at 4.08 Å)", "La3": "2 Pt at 3.06 Å (109° apart), 3 In (1 at 3.43, 1 at 3.46 and 1 at 3.62 Å) and 7 La at 3.53 to 4.08 Å", "Pt": "8 La (2 at 2.86, 4 at 3.06 and 2 at 4.03 Å)", "In": "9 La at 3.36 to 3.62 Å"}, "lowest_mixture_of_other_formulas": [{"formula": "La5In3", "space_group": "I4/mcm", "share_of_atoms": 0.63, "formation_energy_eV_per_atom": -0.547, "structure_is_by_analogy": true}, {"formula": "La12Pt7In", "space_group": "I4/mcm", "share_of_atoms": 0.278, "formation_energy_eV_per_atom": -1.021, "structure_is_by_analogy": true}, {"formula": "La7Pt3", "space_group": "P6_3mc", "share_of_atoms": 0.093, "formation_energy_eV_per_atom": -0.844, "structure_is_from": "the Materials Project"}], "energy_above_that_mixture_meV_per_atom": 23}, "notes_on_the_results": {"notes": ["DFT reaches this structure both by itself and after a learned potential has taken the relaxation's first steps. No distortion of lower symmetry was looked for, except any that an order of spins or orbitals brings, so the crystal may be unstable against one.", "No lower state came from starting with parallel or opposed spins. The first, coarse run had moments, which died in the relaxation."]}, "run_times": {"relaxation_and_ground_state": ["The learned potential PET-MAD, first guess at the structure, which DFT may not use (16 atoms): 11 s on 4 vCPUs (AMD EPYC).", "r²SCAN single point, 3 runs (16 atoms): from 18 s (60 k-points, light settings) to 60 s (24 k-points, spin-polarised) on 4 vCPUs (AMD EPYC), summing to 2.2 min.", "r²SCAN single point, 12 runs (16 atoms): from 16 s to 37 s (both of those: 60 k-points, spin-polarised, light settings) on 16 vCPUs (AMD EPYC), summing to 4.8 min.", "r²SCAN relaxation, 3 runs (16 atoms): from 8 s (36 k-points, 3 steps) to 1.7 min (72 k-points, spin-polarised, 8 steps) on 16 vCPUs (AMD EPYC), summing to 3.2 min.", "r²SCAN single point with band energies (16 atoms, 108 k-points, bands at 102 k-points): 35 s on 16 vCPUs (AMD EPYC).", "r²SCAN single point with density of states (16 atoms, 54 k-points, 432-point k-mesh for the density of states): 29 s on 16 vCPUs (AMD EPYC).", "r²SCAN+SOC single point with density of states (16 atoms, 54 k-points, 432-point k-mesh for the density of states): 2.3 min on 16 vCPUs (AMD EPYC).", "Together these used 3.2 vCPU-hours."]}}